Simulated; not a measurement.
{"property": "binding of a point defect to a dislocation", "host": "AlAs", "host_structure": "zinc-blende", "dislocation": "90° Shockley partial", "burgers_vector": "1/6⟨112⟩, 2.32 Å long", "line": "⟨110⟩", "glide_plane": "{111}", "core": "As core", "form": "glide set, with the double-period reconstruction", "defect": "Si in place of As", "series": ["Substitutes for As, and its vacancy, at the 90° Shockley partial (As core; double period) in AlAs, by defect", "Si in place of As at the dislocations of AlAs, by dislocation"], "definition": "The defect's energy in the perfect crystal less that at its best place found at the core, each over the same cell without it, so that a positive value means attraction. The defect is defined by the atoms added and removed, and may take any shape. The main value has the Fermi level at the middle of each method's own gap, and on each side the charge that HSE06 makes stable there, among those found. The cores' own bands keep their filling.", "cell": "A periodic cell of 576 atoms, 16.1 Å long along the line, has two straight dislocations of opposite sign, joined by a ribbon of intrinsic stacking fault. Each lies 20 Å from the nearest other, and the cell was strained to cancel its mean stress, except along the line. The two cores are chemically unlike, and can carry opposite charges, which shifts each one's electrostatic potential. One dislocation takes the defect.", "method": "Plane-wave PAW DFT in our DFT code, at 0 K, with no vibrations or spin–orbit coupling. Every run has a cutoff of 330 eV (the middle of its fade, and below the program's default for many elements), with our DFT code's larger frozen core for As, and Gaussian smearing of 0.01 eV. r²SCAN relaxed the structures, at its own lattice. The values in HSE06 and a dielectric-dependent r²SCAN hybrid (12.1% exact exchange, which is 1/ε∞ in r²SCAN) are single points on those. Each supercell's energy follows our DFT code's search for lower electronic states, magnetic ones included. The reference is a perfect supercell of 576 atoms with the same length along the line. Forces are under 0.02 eV/Å, at the k-point (¼, ¼, ¼). Charged cells have Kumagai and Oba's correction, with r²SCAN's static permittivity (a mean of 10.3), and the two cells are aligned by the potential at the atoms farthest from the cores. A charge counts only where our own test finds its carriers bound to the defect, and not spread through the cell or along a core. A carrier that only a hybrid's own relaxation would trap is missed.", "search": "At the core the learned potential PET-MAD made 64 relaxations, from unlike sites and from random leaps. At each charge of the main search another learned potential relaxed 44 starts. DFT relaxed 21 structures: the lowest of those and some sites picked for their strain or bonding, and at other charges its own lowest and some with a bond opened. The perfect crystal was searched likewise, with 3 in DFT.", "known_errors": "This kind of calculation missed its small check against measurements. In Si, r²SCAN binds neutral O 44% and neutral B 90% more strongly than measured, and neutral Au 53% more weakly, though measurements average over sites. A weaker check of sites, mostly against images of nitride alloys, passed with 9 of 10: in eight cases in GaN, AlN and diamond (four from one experiment) r²SCAN puts the solute on the observed side of the core, as its size alone would, and in GaN it picks the dislocation that gathers more Al, but not the one that gathers more Mg. Binding energies in other hosts, and the charge levels, are unchecked. In 15 repeats, a cell with 1.8 times the atoms changed r²SCAN's binding by 0.025 eV (3%) on average, and by up to 0.08 eV (20%) for a charged dopant in GaAs. In 5, a longer line changed it by 0.016 eV (1%) on average. In 29 random cases, two searches from different seeds, one twice as wide and neither with exchanges of atoms, gave main values within 0.05 eV in 25. For a vacancy and an interstitial in SiC they differed by 0.6 and 0.7 eV (19 and 66%). In 6 cases the energy at some charge differed by over 0.1 eV, so the other charges and the levels are less sure. On 67 bindings in 14 semiconductors, r²SCAN in VASP differed by 0.024 eV (2%) on average, and at most by 0.18 eV (43%), for Cu in InP. That leaves out five in which VASP ended in another spin state, and those in which it gave no value. In 58 tests of r²SCAN, PBEsol and RPBE on small cells, these settings gave forces within 0.5% of those at 600 eV with the default cores.", "doubts": ["A charged defect's binding here includes the electrostatic potential of a charged line, which depends on the distance to the other core, and in a real crystal on its screening."], "charge": {"at_the_core": -1, "in_the_perfect_crystal": -1}, "binding_energy_eV": {"r²SCAN": 1.27, "HSE06": 1.26, "dielectric-dependent r²SCAN hybrid": 1.32}, "agreement": "All find attraction. They span 0.06 eV, or 5% of their mean size.", "by_charge": {"+1": {"r²SCAN at the core": "changes the other dislocation's bonds, probably by passing carriers to it", "r²SCAN in the perfect crystal": "leaves holes in a band"}, "0": {"r²SCAN at the core": "leaves holes in a band", "r²SCAN in the perfect crystal": "4 Al at 2.42–2.47 Å, 1.0 μB"}, "−1": {"r²SCAN at the core": "3 Al + 1 As at 2.39–2.48 Å, 0.0 μB", "r²SCAN in the perfect crystal": "4 Al at 2.40 Å, 0.0 μB", "binding_eV": {"r²SCAN": 1.27, "HSE06": 1.26}}, "−2": {"r²SCAN at the core": "3 Al + 1 As at 2.39–2.48 Å, 1.0 μB, but not stable while the clean core is neutral, so the core itself may hold these carriers", "r²SCAN in the perfect crystal": "not calculated"}, "−3": {"r²SCAN at the core": "3 Al + 1 As at 2.38–2.47 Å, 0.0 μB, but not stable while the clean core is neutral, so the core itself may hold these carriers", "r²SCAN in the perfect crystal": "not calculated"}}, "charge_levels": {"about": "Transitions between the charges that count, in eV above the perfect crystal's valence edge, so with no shallow, hydrogen-like ones. HSE06 has only the charges that r²SCAN makes stable in or near its gap, at the core or in the crystal. The core's are given only within the window in which the clean core stays neutral, as judged by the clean array's bands and by opening a bond to trap two carriers. Here it's narrowed by a deeper trap, which separate runs found by relaxing a guest's charged form without the guest.", "r²SCAN": {"crystal's_gap": 1.81, "in_the_perfect_crystal": {"0/−1": 0.19}, "window": [0.78, 0.96], "at_the_core": "none found", "binding_eV_with_the_Fermi_level_at_the_window's_ends": [1.27, 1.27]}, "HSE06": {"crystal's_gap": 2.09, "in_the_perfect_crystal": {"0/−1": 0.29}, "window": [0.77, 1.23], "at_the_core": "none found", "binding_eV_with_the_Fermi_level_at_the_window's_ends": [1.26, 1.26]}}, "by_place": {"about": "r²SCAN's binding at each unlike place that it relaxed, with the charge −1 there and in the perfect crystal.", "columns": ["x from the core's middle (Å)", "y", "the clean site's volume (% over the crystal's)", "nearest atoms", "binding (eV)"], "rows": [[-0.4, -0.4, 2.9, "3 Al + 1 As at 2.39–2.48 Å", 1.27], [0.9, -0.4, 2.0, "3 Al + 1 As at 2.39–2.47 Å", 1.26], [3.1, -0.4, 5.3, "3 Al + 1 As at 2.40–2.47 Å", 1.08], [0.3, 3.0, 6.3, "4 Al at 2.42–2.47 Å", 0.52], [-2.1, -3.8, -6.1, "4 Al at 2.34–2.37 Å", 0.11], [-9.1, 9.6, 0.1, "4 Al at 2.40 Å", 0.03, "between the dislocations"]]}, "structures_in_r²SCAN": {"about": "Of the main states. Atoms are given in Å from the guest, with z along the line, and at the core y normal to {111}. The crystal's nearest neighbours are 2.46 Å apart. A Löwdin charge depends on its basis, and suits only a comparison of the two places.", "clean_core": {"period_ang": 8.03, "in_8.03_ang_of_line": {"rings_of_3_4_5_or_7_atoms": {"5": 4, "7": 8}, "atoms_without_their_four_usual_neighbours": {"As bonded to 3 Al and 1 As": 4}}, "shortest_and_longest_bonds_ang": {"Al–As": [2.39, 2.56], "As–As": [2.51, 2.51]}, "least_and_greatest_bond_angle_deg": [94, 133]}, "at_the_core": {"ang_from_the_core's_middle": 0.6, "side": "level with its middle", "clean_site's_Voronoi_volume_percent_over_the_crystal's": 2.9, "clean_site's_neighbours": {"Al": 3, "As": 1}, "electron's_potential_energy_at_the_clean_site_over_the_far_atoms'_eV": -1.1, "nearest_atoms": "3 Al + 1 As at 2.39–2.48 Å", "ang_off_its_site": 0.04, "host_atoms_that_moved_over_0.3_bonds": 0, "Lowdin_charge_e": -0.17, "moment_added_to_the_cell_muB": 0.0, "charge_correction_eV": 0.07, "atoms": ["Si 0.00 0.00 0.00", "Al 1.40 1.04 1.63", "As -2.25 0.01 0.97", "Al 0.53 -2.35 -0.56", "Al -0.06 1.02 -2.26", "As -2.30 0.14 -2.88", "Al -3.44 1.00 -0.91", "Al -2.69 -2.39 1.17", "As -1.67 -3.31 -0.81", "As 0.79 3.46 1.35", "As 3.65 0.14 1.12", "As 1.74 -3.25 1.35", "As 1.33 0.01 3.95", "Al 0.77 -2.39 3.42", "As 1.29 0.02 -4.07", "Al -0.52 4.23 -0.67", "As 0.61 3.41 -2.69"]}, "in_the_perfect_crystal": {"nearest_atoms": "4 Al at 2.40 Å", "ang_off_its_site": 0.0, "host_atoms_that_moved_over_0.3_bonds": 0, "Lowdin_charge_e": -0.43, "moment_added_to_the_cell_muB": 0.0, "charge_correction_eV": 0.07, "atoms": ["Si 0.00 0.00 0.00", "Al -1.13 0.80 -1.96", "Al -1.13 0.80 1.96", "Al 2.26 0.80 0.00", "Al 0.00 -2.40 0.00", "As -0.01 0.01 -4.02", "As -0.01 0.01 4.02", "As 2.33 3.28 0.00", "As 3.49 0.01 -2.00", "As 1.16 -3.29 2.00", "As -2.32 -3.29 0.00", "As -3.48 0.01 -2.02", "As 1.16 -3.29 -2.00", "As -1.17 3.28 -2.02", "As -3.48 0.01 2.02", "As 3.49 0.01 2.01", "As -1.17 3.28 2.02"]}}, "run_times": ["r²SCAN relaxation of the host alone in the dipole's cell, with a search for lower electronic states, in our DFT code (576 atoms): 30 s on one H100.", "a search of a defect's sites and shapes, with the learned potential PET-MAD, 2 runs (576 atoms): 171 to 176 s each on 16 vCPUs (Intel Xeon).", "r²SCAN relaxation of the defect in the dipole's cell, with a search for lower electronic states, in our DFT code, 21 runs (576 atoms): 28 to 220 s each on one H100.", "relaxations with a learned potential, and not DFT, 8 runs (576 atoms): 2 to 10 s each on one shared H100.", "r²SCAN relaxation of the host after the guest has left, in the dipole's cell, with a search for lower electronic states, in our DFT code (576 atoms): 46 s on one H100.", "HSE06 single point of the defect in the dipole's cell, with a search for lower electronic states, in our DFT code, 3 runs (576 atoms): 49 to 53 s each on one H100.", "HSE06 single point of the host alone in the dipole's cell, with a search for lower electronic states, in our DFT code (576 atoms): 49 s on one H100.", "r²SCAN relaxation of carriers that the clean core traps, in the dipole's cell, with a search for lower electronic states, in our DFT code, 2 runs (576 atoms): 32 to 213 s each on one H100.", "HSE06 single point of carriers that the clean core traps, in the dipole's cell, with a search for lower electronic states, in our DFT code (576 atoms): 50 s on one H100.", "dielectric-dependent r²SCAN hybrid single point of the defect in the dipole's cell, with a search for lower electronic states, in our DFT code (576 atoms): 69 s on one H100.", "dielectric-dependent r²SCAN hybrid single point of the host alone in the dipole's cell, with a search for lower electronic states, in our DFT code (576 atoms): 77 s on one H100.", "r²SCAN relaxation of the host alone in the perfect supercell, with a search for lower electronic states, in our DFT code (576 atoms): 24 s on one H100.", "r²SCAN relaxation of the defect in the perfect supercell, with a search for lower electronic states, in our DFT code, 3 runs (576 atoms): 26 to 108 s each on one H100.", "HSE06 single point of the defect in the perfect supercell, with a search for lower electronic states, in our DFT code, 2 runs (576 atoms): 49 to 60 s each on one H100.", "HSE06 single point of the host alone in the perfect supercell, with a search for lower electronic states, in our DFT code (576 atoms): 50 s on one H100.", "dielectric-dependent r²SCAN hybrid single point of the defect in the perfect supercell, with a search for lower electronic states, in our DFT code (576 atoms): 70 s on one H100.", "dielectric-dependent r²SCAN hybrid single point of the host alone in the perfect supercell, with a search for lower electronic states, in our DFT code (576 atoms): 72 s on one H100."]}